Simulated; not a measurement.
{"formula": "GaSe", "space_group": "R3m", "property": "surface energy and band edges", "of": {"face": "(0 0 0 1)", "terminations": ["Se, with Ga at 1.16 Å beneath it as cut", "Se, with Ga at 1.16 Å beneath it as cut"]}, "method": {"name": "r²SCAN+rVV10 on a slab, with HSE06 for the band edges that are marked so", "program": "dft", "known_error": "In our tests on ten faces, ionisation energies were on average 0.4 eV off in HSE06 and 0.8 in r²SCAN, and up to 1.1 and 1.7 too low (MgO), and seven faces' affinities 0.3 and 0.4 eV off on average, and up to 0.9 and 1.2; the surface energy is untested."}, "notes": ["Layers, chains or molecules can stay where they began, with forces under the limit, so the outer atoms' moves are unsure.", "The cut breaks no bond between nearest neighbours.", "The slab's two sides end in the same planes, but their atoms may lie differently, so its energy and stress are their means, and any pair of numbers has one for each.", "The slab is bare and stoichiometric. A learned potential (PET-OMat) chose its cut, and r²SCAN+rVV10 relaxed it from the crystal's own positions, with its middle held. A reconstruction may have been missed.", "The remaining notes are on the crystal's structure and ground state.", "The gap in r²SCAN+rVV10 is typically 20 to 30% too narrow, by our tests."], "structure": {"cell": {"a": 3.755, "c": 24.095}, "sites": [["Ga", "3a", 0, 0, 0], ["Ga", "3a", 0, 0, 0.1009], ["Se", "3a", 0, 0, 0.2853], ["Se", "3a", 0, 0, 0.4823]], "relaxed_in": "r²SCAN+rVV10", "starting_structure": "a calculated one from the Materials Project", "slab": {"atoms": 12, "thickness_A": 24.1, "surface_cell": {"a": 3.76, "b": 3.76, "gamma": 120.0}}}, "values": {"mean_surface_energy_J_per_m2": 0.13, "cleavage_energy_meV_per_A2": 15.7, "ionisation_energy_eV": [5.26, 5.3], "electron_affinity_eV": [3.84, 3.88], "ionisation_energy_hse06_eV": [5.49, 5.53], "electron_affinity_hse06_eV": [3.65, 3.69], "mean_tensile_surface_stress_averaged_over_directions_N_per_m": 0.1, "outer_atoms_move_out_from_slab_middle_A": [{"Se": 0.0}, {"Se": 0.0}]}, "measured": ["Measured on GaSe (phase not stated): electron affinity 3.35 eV.", "Measured on GaSe (P-6m2): ionisation energy 5.4 eV (ultraviolet photoemission in ultrahigh vacuum).", "Measured on GaSe (phase not stated): ionisation energy 5.4 eV."], "ground_state": {"method": "r²SCAN+rVV10", "program": "dft", "energy_above_hull_meV_per_atom": 0, "magnetic_order": "none"}, "run_times": {"this_property": ["The learned potential PET-OMat, first guess at the structure, which DFT may not use (4 atoms): 11 s on 4 vCPUs (Intel Xeon).", "The learned potential PET-OMat, screening and relaxations of candidate slabs (at most 128 atoms, 12 faces): 1.8 min on 16 vCPUs (Intel Xeon).", "r²SCAN+rVV10 single point, 4 runs: from 6 s (4 atoms, 108 k-points) to 28 s (12 atoms, 36 k-points, cell with vacuum) on 4 vCPUs (Intel Xeon), summing to 68 s.", "r²SCAN+rVV10 relaxation in a fixed cell, 2 runs (25 k-points, cell with vacuum, 2 steps): 32 s (8 atoms) and 44 s (12 atoms) on 4 vCPUs (Intel Xeon).", "r²SCAN+rVV10 single point with band energies, 3 runs: from 6 s (4 atoms, 196 k-points, bands at 1 k-point) to 47 s (12 atoms, 36 k-points, bands at 16 k-points, cell with vacuum) on 4 vCPUs (Intel Xeon), summing to 59 s.", "HSE06 single point with band energies (4 atoms, 196 k-points, bands at 3 k-points): 25 s on 16 vCPUs (AMD EPYC).", "HSE06 single point (8 atoms, 16 k-points, cell with vacuum): 24 s on 16 vCPUs (Intel Xeon).", "Together these used 56 vCPU-minutes."]}}